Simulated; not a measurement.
{"formula": "BaSr5Pt3", "space_group": "P2/m", "property": "orbital make-up of the electronic states", "method": {"name": "r²SCAN, with Löwdin's projections of the states", "program": "our DFT code", "known_error": "In our tests on 61 crystals, our DFT code and VASP agreed within 0.05 eV on a centre and 1 point on a share nine times in ten, but another choice of orbitals often changes a share by 10 to 60% of itself, and typically moves a centre by 0.1 eV, or by 0.3 for an early metal's d and 0.7 for a metal's p."}, "notes": ["Our DFT code projects the states on free atoms' orbitals, made orthogonal by Löwdin's method, and our own script averages over energy, so counts and shares are approximate.", "A shell's centre is the mean energy of the middle 80% of its filled states, over all its element's atoms, and its marks are the means around their 10% and 90% points. Its count includes its share of the bonds, so a formally empty shell has one too.", "Energies are from the Fermi level, and states are counted down to −12 eV, or −17 for Ba 5p. A shell may have gaps between its marks, so its centre is a mean and needn't be a level. Weight in a distant band can pull a mark far out, and the centre too.", "Densities of states are of both spins, and are converged to about 5%, except beside narrow peaks and in dips. Those at the Fermi level are averaged over about 0.1 eV, so beside a steep edge they take in its tail.", "The rest of the states lies in shells that aren't named, such as most elements' outer s, or in no orbital, as between the atoms. Most metals' empty p shells aren't projected on, so their neighbours' counts and shares take in part of that weight.", "The empty d shells of Ba and Sr are projected on for the shares, and not for the counts.", "The d shells of Ba and Sr are wide enough to take in part of the neighbours' states, so their weight at the Fermi level can be too high.", "These states are calculated without spin–orbit coupling, which would split Ba 5p and Pt 5d."], "values": {"filled_shells": {"Ba 5p": {"electrons_per_atom": 6.0, "centre_eV": -13.9, "lower_mark_eV": -14.0, "upper_mark_eV": -13.8}, "Pt 5d": {"electrons_per_atom": 9.6, "centre_eV": -2.73, "lower_mark_eV": -3.0, "upper_mark_eV": -2.5}}, "states_at_the_fermi_level_per_eV_per_atom": 0.3, "mean_states_per_eV_per_atom_in_ranges_from_the_fermi_level": {"−1.5 to 0 eV": 0.44, "−0.3 to 0 eV": 0.33, "0 to 0.3 eV": 0.32, "0 to 1.5 eV": 0.72}, "shares_at_the_fermi_level_percent": {"Sr 4d": 47, "Ba 5d": 11, "Pt 5d": 4, "the rest": 37}, "states_at_the_fermi_level_per_eV_per_atom_of_its_element": {"Ba 5d": 0.3, "Sr 4d": 0.26, "Pt 5d": 0.04}}, "structure": {"cell": {"a": 7.146, "b": 4.494, "c": 21.662, "beta": 90.68}, "sites": [["Ba", "2m", 0.2758, 0, 0.2268], ["Sr", "2m", 0.2757, 0, 0.8943], ["Sr", "2m", 0.2908, 0, 0.5626], ["Sr", "2n", 0.2066, 0.5, 0.3988], ["Sr", "2n", 0.2237, 0.5, 0.0574], ["Sr", "2n", 0.2266, 0.5, 0.7258], ["Pt", "1a", 0, 0, 0], ["Pt", "1h", 0.5, 0.5, 0.5], ["Pt", "2m", 0.0071, 0, 0.6656], ["Pt", "2n", 0.4964, 0.5, 0.8355]], "relaxed_in": "r²SCAN", "starting_structure": "a calculated one from the Alexandria database"}, "ground_state": {"method": "r²SCAN", "program": "our DFT code", "energy_above_hull_meV_per_atom": 11, "magnetic_order": "none"}, "notes_on_the_results": {"notes": ["Within 1.5 eV of the Fermi level the density of states, per eV and atom and averaged over about 0.1 eV, is highest (1.31) at the upper end of that range. Unaveraged, it is under 0.002, as in a gap or a very light band, from about −2.38 to −1.43 eV."]}, "run_times": {"this_property": ["Our DFT code, r²SCAN single point with density of states, 2 runs (18 atoms, 120 k-points, 405-point k-mesh for the density of states): 96 to 98 s each on 16 vCPUs (AMD EPYC).", "Of these, the runs added for the analysis of the shells (methods run: r²SCAN) used 26 vCPU-minutes.", "Of these, the runs added for the analysis of the Fermi level (methods run: r²SCAN) used 26 vCPU-minutes.", "A calculation may also rest on runs that weren't added for it."]}}